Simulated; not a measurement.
{"step": "SiClF2* → SiClF* + F*", "face": "C54-TiSi₂(111)", "about": "Part of a network of reactions for the thermal atomic layer deposition of TiSi2 on itself. The slab was cut from the crystal at rev-vdW-DF2's lattice (a = 4.805, b = 8.267, c = 8.541 Å), and is 6.9 Å thick, with its lowest 42% of atoms held and Si outermost. In rev-vdW-DF2 it had the lowest surface energy of 26 endings of 9 low-index faces that aren't polar, each in its smallest cell, at chemical potentials midway between those of the film's equilibria with its two neighbouring solids. In rev-vdW-DF2's tests of this slab with Cl, CO and an adatom, a finer k-mesh than the energies' moved an energy of adsorption by up to 0.01 eV (1.1%), a wider cell (where the site was the same) by 0.006 eV (0.5%), and more held layers by 0.04 eV (3.5%), where the percentages are of those energies' mean size. The film is taken to be this form of the crystal, though it may grow in another, or be amorphous.", "method": "Plane-wave PAW DFT in our DFT code. rev-vdW-DF2 made the structures and vibrations, from starts that learned potentials proposed, and r²SCAN+rVV10, optB88-vdW and RPBE are single points on those structures. optB88-vdW is close kin to rev-vdW-DF2, so their agreement shows little, and RPBE has no dispersion, so it binds large fragments too weakly. A star marks what is adsorbed. Each fragment is alone in its cell on a clean face, where a film that grows is crowded and rough. Energies are electronic, with no zero-point energy unless they say so. The slab is Ti24Si48, with its lowest 30 atoms held, in a cell of 1.36 nm² by 22.5 Å, with a dipole correction. Its k-mesh is 2×2 shifted for structures and 3×3 for energies, which are extrapolated from a Gaussian smearing of 0.2 eV. Each energy had a search for lower electronic states. rev-vdW-DF2's also tested for a magnet, and the other methods have spin only where it found one. Wavenumbers are with the slab held still, so by the reduced mass the stretch of a bond to one of its atoms is too low, by up to about half where that atom is much the lighter. Reactants and products are each at their lowest found, and apart, from runs that aren't among those timed here. Atoms count as bonded within 1.22 times the sum of their covalent radii plus 0.1 Å, and hollows of different stacking aren't told apart.", "search": "The learned potential PET-MAD began 18 scans and 40 guesses with the bonds half made, and refined the lowest, which it also tried at 24 other places. Another learned potential climbed from 32 copies of the lowest tops. DFT tried 4 of the lowest paths, and a lower one may exist. Moves between sites and conformers are taken to be faster than the step. One calculator jumped between all these structures, which is the likely cause of any warning on its trajectory's energy.", "known_errors": ["Against 15 barriers of small molecules on Ru, Rh, Ir and NiAl, derived from measurements (three are those of functionals that match molecular beams, one of them RPBE), the mean absolute error was 0.41 eV (46% of the mean size) in rev-vdW-DF2, 0.50 (55%) in r²SCAN+rVV10, 0.35 (39%) in optB88-vdW and 0.16 (18%) in RPBE. On average rev-vdW-DF2 put the 7 from the gas 0.56 eV (77%) too low, the 5 splittings on the surface 0.29 eV (31%) too low and the 3 recombinations 0.28 eV (22%) too high. In rev-vdW-DF2, 29 differences between them of over 0.2 eV (0.87 on average) were 58% off, and 86% had the right sign. So rev-vdW-DF2 missed our pass mark (0.2 eV and 25%, with differences under 50% off and 85% right in sign). RPBE met it. Trends between faces are barely tested. No measured case had a halogen, a precursor or a large ligand, or was on Mo or a silicide.", "A random 162 steps were searched again on PET-MAD alone, about three times as hard and from another seed. In rev-vdW-DF2 its top was over 0.1 eV lower (about 14% of a typical barrier) in 24, and that much higher in 11. Only 10 of the lower ones were converged saddles that lead to the products, and those were at most 0.5 eV lower.", "As a test of the program alone, VASP made r²SCAN+rVV10 single points on the same structures for 1099 steps of smaller fragments without spin. Its barriers differed from our DFT code's by a mean 0.004 eV (0.6% of their mean size), and by at most 0.03."], "outcome": "The top is a saddle that was converged on DFT's forces, with a negative curvature along its mode. DFT relaxations from its two sides gave the structures before and after it. Those could stop at 0.05 eV/Å, so either may be a shelf and no true minimum.", "top_above_the_reactants_eV": {"rev-vdW-DF2": 0.44, "r²SCAN+rVV10": 0.52, "optB88-vdW": 0.47, "RPBE": 0.39, "range": "0.13 eV, 29% of their mean size (0.08 eV without RPBE)"}, "reaction_energy_eV": {"rev-vdW-DF2": 0.4, "r²SCAN+rVV10": 0.48, "optB88-vdW": 0.43, "RPBE": 0.3, "range": "0.18 eV, 45% of their mean size (0.08 eV without RPBE)", "signs": "agree"}, "rates": {"about": "By transition-state theory, at kT/h over the highest in free energy of the top and the two sides, with no tunnelling, diffusion or count of equivalent paths. Where two fragments meet, a constant is per site, and is to be multiplied by both coverages. The adsorbate's atoms vibrate harmonically on a rigid slab, with imaginary modes and those under 50 cm⁻¹ raised to that, which understates the entropy of what is loosely bound.", "°C": [200, 300, 400], "forward": {"rev-vdW-DF2_zero_point_change_to_the_top_eV": -0.03, "rev-vdW-DF2_prefactor_over_the_top_at_300_°C_per_s": "2.8e+12", "log10_rate_constant_per_s": {"rev-vdW-DF2": [8.0, 8.8, 9.3], "r²SCAN+rVV10": [7.1, 8.1, 8.8], "optB88-vdW": [7.7, 8.5, 9.1], "RPBE": [8.6, 9.3, 9.8], "range": [1.5, 1.2, 1.0], "range_without_RPBE": [0.9, 0.7, 0.5]}}, "backward": {"rev-vdW-DF2_zero_point_change_to_the_top_eV": 0.0, "rev-vdW-DF2_prefactor_over_the_top_at_300_°C_per_s": "1.3e+12", "log10_rate_constant_per_s": {"rev-vdW-DF2": [11.7, 11.8, 11.8], "r²SCAN+rVV10": [11.8, 11.8, 11.9], "optB88-vdW": [11.7, 11.8, 11.8], "RPBE": [11.2, 11.4, 11.5], "range": [0.6, 0.4, 0.4], "range_without_RPBE": [0.1, 0.0, 0.1]}}}, "in_rev-vdW-DF2": {"apart": {"SiClF2*": "Si to 1 Si and 1 Ti", "F*": "F to 1 Si", "SiClF*": "Si to 2 Si and 1 Ti"}, "along_the_path": {"before": {"eV_against_the_top_on_the_structures_mesh": -0.43, "parting_F1–Si2_Å": 1.62, "bonded": "Si to 1 Si and 1 Ti"}, "top": {"eV_against_the_top_on_the_structures_mesh": 0.0, "parting_F1–Si2_Å": 2.22, "bonded": "F to 1 Si; Si to 1 Si and 1 Ti"}, "after": {"eV_against_the_top_on_the_structures_mesh": -0.06, "parting_F1–Si2_Å": 2.87, "bonded": "F to 1 Si; Si to 2 Si and 1 Ti"}}, "at_the_top": {"bonds_to_the_slab_Å": {"F1–Si(s)": [1.74], "Si2–Ti(s)": [2.46], "Si2–Si(s)": [2.68]}, "own_bonds_Å": {"F1–Si2": 2.22, "Si2–F3": 1.61, "Si2–Cl4": 2.07}, "bader_charge_e": -0.9, "bader_charges_e": {"F1": -0.87, "Si2": 1.56, "F3": -0.85, "Cl4": -0.73}, "work_function_eV": {"clean": 4.68, "with_it": 5.09}, "d_band_centre_of_the_bonded_atoms_when_clean_eV": 1.13, "largest_move_of_a_slab_atom_Å": 0.23, "wavenumbers_cm-1": "118i 36 60 86 120 157 174 236 285 479 524 822", "structure_Å": "F1 0.00 0.00 1.84; Si2 1.31 1.76 1.49; F3 0.38 2.63 2.47; Cl4 2.77 1.07 2.79; Si(s) -0.35 0.14 0.14; Ti(s) 1.19 1.91 -0.97"}}, "run_times": ["a search for a fragment's poses with the learned potential PET-MAD (76 atoms): 406 s on 16 vCPUs (AMD EPYC).", "a search for a step's saddles with the learned potential PET-MAD (76 atoms): 761 s on 16 vCPUs (AMD EPYC).", "rev-vdW-DF2 search for a saddle and its ends in our DFT code, with the learned potential PET-MAD choosing the steps, 2 runs (76 atoms): 388 to 1,007 s each on 16 vCPUs (AMD EPYC, Intel Xeon).", "rev-vdW-DF2 relaxation of a slab in our DFT code (72 atoms): 25 s on 16 vCPUs (AMD EPYC).", "rev-vdW-DF2 single point on a slab in our DFT code, with a search for lower electronic states, 3 runs (72 to 76 atoms): 15 to 275 s each on 16 vCPUs (AMD EPYC).", "r²SCAN+rVV10 single point on a slab in our DFT code, with a search for lower electronic states, 2 runs (72 to 76 atoms): 68 to 126 s each on 16 vCPUs (AMD EPYC).", "optB88-vdW single point on a slab in our DFT code, with a search for lower electronic states, 2 runs (72 to 76 atoms): 23 to 46 s each on 16 vCPUs (AMD EPYC).", "RPBE single point on a slab in our DFT code, with a search for lower electronic states, 2 runs (72 to 76 atoms): 31 to 46 s each on 16 vCPUs (AMD EPYC).", "searches for saddles and their ends with a learned potential, and not DFT (76 atoms): 19 s on one shared H100.", "rev-vdW-DF2 force constants of an adsorbate by finite differences in our DFT code (76 atoms): 406 s on 16 vCPUs (AMD EPYC)."]}